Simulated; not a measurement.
{"formula": "Mg3AuAl3Si2", "space_group": "P-62m", "property": "Mössbauer parameters", "of": {"nucleus": "197Au"}, "method": {"name": "r²SCAN", "program": "dft", "known_error": "Those of linear gold(I) were 11 to 38% too small, and those of square-planar gold(III) up to 1.9 mm/s off, most of all where the measured one is near zero."}, "notes": ["Spin–orbit coupling is left out, which can move the gradients at and beside Au. In our tests it moved some heavy elements' by next to nothing, and Bi's in Bi₂Se₃ by over half.", "The line was fitted to shifts from −1.47 to +2.45 mm/s, so one outside that range may be further off."], "structure": {"cell": {"a": 6.676, "c": 4.085}, "sites": [["Mg", "3f", 0.411, 0, 0], ["Au", "1a", 0, 0, 0], ["Al", "3g", 0.7484, 0, 0.5], ["Si", "2d", "1/3", "2/3", 0.5]], "relaxed_in": "r²SCAN", "starting_structure": "a calculated one from the Alexandria database"}, "values": {"sites": {"Au": {"isomer_shift_mm_per_s": null, "quadrupole_splitting_mm_per_s": -0.25, "Vzz_1e21_V_per_m2": -2.32, "asymmetry": 0, "Vzz_axis": "along c"}}}, "ground_state": {"method": "r²SCAN", "program": "dft", "energy_above_hull_meV_per_atom": 7, "magnetic_order": "none"}, "notes_on_the_results": {"notes": ["The parameters are for atoms at rest. Velocities are for the γ ray of 77.3 keV. The splitting has the sign of eQVzz, for the ground level's tabulated quadrupole moment Q of +547 mb (Stone, IAEA, INDC(NDS)-0833, 2021).", "At Au the isomer shift comes out as +5.32 mm/s.", "At Au, a coarser mesh of k-points changes the quadrupole splitting by 0.02 mm/s.", "By Löwdin's projections in the DFT code, Au's d orbitals hold 9.56 electrons, and dxy + dx²−y² − (dxz + dyz)/2 − dz² is +0.08, with z along the axis of Vzz. These counts move charge from anions to cations, so they compare only between sites with like neighbours, and to about 0.03 electron. A positive imbalance makes Vzz more positive, but uneven p orbitals, which aren't counted, often outweigh it.", "The isomer shift is against a source in Pt, from the density at the nucleus by a straight line that is fitted to the measured shifts of 12 sites. It misses those by nearly a fifth of their range, so the shift isn't given as a value."]}, "run_times": {"this_property": ["r²SCAN single point with electric field gradients (9 atoms, 2,880 k-points): 1.9 min on 4 vCPUs (Intel Xeon).", "r²SCAN single point with electric field gradients on a coarser k-mesh as a check (9 atoms, 1,600 k-points): 54 s on 4 vCPUs (Intel Xeon).", "r²SCAN single point (9 atoms, 768 k-points): 19 s on 4 vCPUs (AMD EPYC).", "Together these used 12 vCPU-minutes."]}}